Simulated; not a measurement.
{"formula": "Al2Se3", "space_group": "Cc", "property": "point defect", "of": {"defect": "Al on Se's site", "site": ["Se", "4a", 0.0292, 0.4139, 0.1035]}, "method": {"name": "r²SCAN supercell at one k-point, searched from several starting structures in PBEsol, corrected for its size, and set against HSE06's band edges", "program": "VASP 6.6.1, with our DFT code for the band edges and the permittivity, and pydefect 0.10.1 for the correction"}, "notes": ["Only the nearest neighbours are listed, so longer bonds may be left out.", "The remaining notes are on the crystal's structure and ground state.", "The gap in r²SCAN is typically 20 to 30% too narrow, by our tests."], "caution": "Some of these results are doubtful; see the notes after them.", "structure": {"cell": {"a": 11.824, "b": 6.78, "c": 7.392, "beta": 121.09}, "sites": [["Al", "4a", 0, 0.0657, 0], ["Al", "4a", 0.1589, 0.4035, 0.4879], ["Se", "4a", 0.0292, 0.4139, 0.1035], ["Se", "4a", 0.2021, 0.0889, 0.6288], ["Se", "4a", 0.3628, 0.4112, 0.1152]], "relaxed_in": "r²SCAN", "starting_structure": "a measured one from the Crystallography Open Database"}, "values": {"stable_charges": null, "transition_levels": null, "formation_energy_with_fermi_level_at_valence_band_top_eV": null, "formation_energy_with_fermi_level_in_mid_gap_eV": null}, "ground_state": {"method": "r²SCAN", "program": "our DFT code", "energy_above_hull_meV_per_atom": 0, "magnetic_order": "none"}, "notes_on_the_results": {"notes": ["Charges from +3 to −3 were calculated, in a supercell of 50 atoms whose images lie 10.2 Å apart. There, at one mean-value k-point, away from Γ, VASP relaxed 25 defect structures with PBEsol, and then, with r²SCAN, the best at each charge that the defect held. A relaxation stops, often at its first step in the second functional, once it is predicted to gain under 4 meV more in the first or 8 meV in the second, and that gain is counted. One that runs out of steps may have up to 50 meV left. The size correction (after Kumagai and Oba) uses a static permittivity of 7.2 to 10.3 by axis. Of three sites it is on the one that is lowest at a charge of −3, by 0.04 and 0.28 eV in PBEsol. Its other charges were started only there, and on another site its levels may differ.", "The band edges are HSE06's, by our DFT code, 2.9 eV apart. Aligned by the mean electrostatic potential, HSE06's valence-band top lies 0.35 eV below r²SCAN's, and its conduction-band bottom 0.03 eV above r²SCAN's, whose gap is 2.51 eV with the supercell's settings. Unless it is said below, a deep level stays put while those edges move, so its depth changes by that edge's shift.", "The defect's levels aren't settled, since at a charge of +3 the whole cell rearranged. Started from the same rearrangement, the perfect supercell gains nothing that matters in PBEsol, so the rearrangement is the defect's own, and reaches too far for this cell.", "The study goes on without counting those runs of the defect, so none of the numbers below is settled. As the Fermi level rises through the gap, the defect's charge goes from +2 to +1, then −1, then −2. (+2/+1) lies 0.47 eV above the valence-band top and 2.42 eV below the conduction-band bottom. (+1/−1) lies 1.43 eV above the valence-band top and 1.46 eV below the conduction-band bottom. It takes more than one electron at once (negative U), and there the charge 0 lies 0.50 eV higher. (−1/−2) lies 2.72 eV above the valence-band top and 0.18 eV below the conduction-band bottom.", "At a charge of −2, with one unpaired electron and 45% of the atoms' spin on one Al, it has 3 Al at 2.50 Å, where Se had 3 Al at 2.44 Å, and lies 0.6 Å off the site. At a charge of −1, it has 3 Al at 2.51 Å, where Se had 3 Al at 2.44 Å. At a charge of +1, it has 2 Al at 2.59 to 2.73 Å and 2 Se at 2.61 to 2.68 Å, where Se had 3 Al at 2.44 Å (of which 1 Al is now 4.67 Å away), and lies 1.3 Å off the site, and 2 Al atoms have moved 1.1 to 1.3 Å off their sites. At a charge of +2, with one unpaired electron and 75% of the atoms' spin on three Al and three Se, it has 2 Se at 2.54 to 2.60 Å and 2 Al at 2.84 to 2.90 Å, where Se had 3 Al at 2.44 Å (of which 1 Al is now 4.74 Å away), and lies 1.4 Å off the site, and 2 Al atoms have moved 1.0 to 1.3 Å off their sites.", "Formation energy, not settled: 2.91 eV with the Fermi level in mid-gap (1.02 eV at the valence-band top and 1.28 eV at the conduction-band bottom), under the conditions of growth that favour the defect most, with chemical potentials, counted from the elements at 0 K, of −0.19 eV for Al and −1.55 eV for Se, in equilibrium with solid Al₇Se₁₀ (structure by analogy). Under the conditions that favour it least, it costs 3.88 eV more.", "At a charge of 0 the defect can capture a hole from the valence-band top, which frees 1.93 eV. Its luminescence isn't settled, since its levels aren't, so these numbers are only for information. The atoms then move, by 5.9 amu^½ Å in mass-weighted distance, and give 0.59 eV to phonons, so the emission peaks at 1.33 eV. Of that relaxation, 0.12 eV is the correction for the cell's size, mostly for the ions' polarisation beyond it. The motion and its forces are only those within the cell. By the forces that set off that motion, the phonons' mean energy is 26 meV, and so the Huang–Rhys factor is 23. That makes the band 0.29 eV wide at half its height in the cold, and 0.43 eV at 300 K. The two states' parabolas cross 0.75 eV up, which is the classical barrier to capture without light. Any error in HSE06's gap passes into these energies. This capture is at the level (+1/0), 1.93 eV above the valence-band top and 0.96 eV below the conduction-band bottom. That isn't among the levels above, since the state at a charge of 0 misses being stable by 0.50 eV where it comes nearest. In that state, with one unpaired electron and 42% of the atoms' spin on one Al, it has 2 Al at 2.57 to 2.61 Å and 2 Se at 2.90 to 3.06 Å, where Se had 3 Al at 2.44 Å (of which 1 Al is now 4.21 Å away), and lies 0.9 Å off the site, and 2 Al atoms have moved 1.2 to 1.3 Å off their sites.", "At a charge of +3 at least one starting structure didn't settle, or rearranged the whole cell, and is left out. That near the conduction-band bottom, and at so high a charge, (−1/−2) may not lie in the gap at all, given the error of the correction for the cell's size.", "These further numbers aren't settled. Another state at a charge of +3 isn't counted, since the whole cell rearranged. If it is counted, then by r²SCAN's own states, at +3, +2, +1, 0, −1, −2 and −3, (+3/+1) lies 0.98 eV above the valence-band top."], "on_the_method": {"known_error": "This sort of defect wasn't checked systematically, but donors' levels deeper than 0.1 eV were 0.4 eV from measured ones on average, and anion vacancies' 0.6 eV; formation energies were 0.5 eV off for Schottky and Frenkel pairs, nearly all in halides, and a like calculation of neutral oxygen vacancies was 0.8 eV off."}}, "run_times": {"this_property": ["Our DFT code, r²SCAN single point (10 atoms, 36 k-points): 8 s on 4 vCPUs (AMD EPYC).", "Our DFT code, HSE06 single point with band energies (10 atoms, 36 k-points, bands at 5 k-points): 94 s on 16 vCPUs (AMD EPYC).", "Our DFT code, r²SCAN single point with band energies (10 atoms, 75 k-points, bands at 4 k-points): 13 s on 4 vCPUs (AMD EPYC).", "Our DFT code, r²SCAN DFPT Γ-point phonons, permittivity and Born charges with their ground state (10 atoms, 60 k-points, further k-points of its own for the field's response): 46 s on 16 vCPUs (AMD EPYC).", "pydefect, finite-size charge corrections, 31 runs: 2 to 3 s each on 4 vCPUs (AMD EPYC), summing to 68 s.", "Its runs, timed or not, include those on the perfect crystal, and any on an element, but not those behind its hull of competing phases."]}}